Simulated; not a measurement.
{"formula": "LaPt5", "space_group": "P6/mmm", "property": "orbital make-up of the electronic states", "method": {"name": "r²SCAN, with Löwdin's projections of the states", "program": "our DFT code", "known_error": "In our tests on 61 crystals, our DFT code and VASP agreed within 0.05 eV on a centre and 1 point on a share nine times in ten, but another choice of orbitals often changes a share by 10 to 60% of itself, and typically moves a centre by 0.1 eV, or by 0.3 for an early metal's d and 0.7 for a metal's p."}, "notes": ["Our DFT code projects the states on free atoms' orbitals, made orthogonal by Löwdin's method, and our own script averages over energy, so counts and shares are approximate.", "A shell's centre is the mean energy of the middle 80% of its filled states, over all its element's atoms, and its marks are the means around their 10% and 90% points. Its count includes its share of the bonds, so a formally empty shell has one too.", "Energies are from the Fermi level, and states are counted down to −12 eV, or −17 for La 5d. A shell may have gaps between its marks, so its centre is a mean and needn't be a level. Weight in a distant band can pull a mark far out, and the centre too.", "Densities of states are of both spins, and are converged to about 5%, except beside narrow peaks and in dips. Those at the Fermi level are averaged over about 0.1 eV, so beside a steep edge they take in its tail.", "The rest of the states lies in shells that aren't named, such as most elements' outer s, or in no orbital, as between the atoms. Most metals' empty p shells aren't projected on, so their neighbours' counts and shares take in part of that weight.", "The d shell of La is wide enough to take in part of the neighbours' states, so its weight in the filled states and at the Fermi level can be too high.", "The f shell of La is empty in the free atom, so its count is mixed in from other states, and its weight in the filled states and at the Fermi level depends much on the projection.", "These states are calculated without spin–orbit coupling, which would split Pt 5d."], "values": {"filled_shells": {"La 5d": {"electrons_per_atom": 2.0, "centre_eV": -3.4, "lower_mark_eV": -6.2, "upper_mark_eV": -1.0}, "La 4f": {"electrons_per_atom": 0.2, "centre_eV": -2.18, "lower_mark_eV": -5.0, "upper_mark_eV": -0.5}, "Pt 5d": {"electrons_per_atom": 8.9, "centre_eV": -3.35, "lower_mark_eV": -5.8, "upper_mark_eV": -1.1}}, "states_at_the_fermi_level_per_eV_per_atom": 0.65, "mean_states_per_eV_per_atom_in_ranges_from_the_fermi_level": {"−1.5 to 0 eV": 0.94, "−0.3 to 0 eV": 0.62, "0 to 0.3 eV": 0.64, "0 to 1.5 eV": 0.44}, "shares_at_the_fermi_level_percent": {"Pt 5d": 79, "La 5d": 5, "La 4f": 1, "the rest": 14}, "states_at_the_fermi_level_per_eV_per_atom_of_its_element": {"La 5d": 0.21, "La 4f": 0.053, "Pt 5d": 0.62}}, "structure": {"cell": {"a": 5.419, "c": 4.405}, "sites": [["La", "1a", 0, 0, 0], ["Pt", "2c", "1/3", "2/3", 0], ["Pt", "3g", 0.5, 0, 0.5]], "relaxed_in": "r²SCAN", "starting_structure": "a measured one from the Crystallography Open Database"}, "ground_state": {"method": "r²SCAN", "program": "our DFT code", "energy_above_hull_meV_per_atom": 0, "magnetic_order": "none"}, "notes_on_the_results": {"notes": ["Within 1.5 eV of the Fermi level the density of states, per eV and atom and averaged over about 0.1 eV, is highest (1.73) at the lower end of that range. Within 1.5 eV of the Fermi level it is lowest (0.22) at +0.85 eV."]}, "run_times": {"this_property": ["Our DFT code, r²SCAN single point with density of states (6 atoms, 8×8×8 k-mesh, 2,940-point k-mesh for the density of states): 37 s on 4 vCPUs (Intel Xeon)."]}}